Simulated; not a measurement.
{"film": "amorphous GeS₂", "guest": "Re", "method": "Plane-wave PAW DFT in our DFT code, at Γ, in fixed periodic cells with one added atom of the guest. Many starts were proposed by a learned potential, and r²SCAN found every structure here, with a cutoff of 330 eV, coarse grids and a held total spin. Energies are single points at those structures, with a free spin and the program's search for lower electronic states, in r²SCAN, r²SCAN+rVV10 and PBEsol at 570 eV, and in HSE06 and DD-PBE0 at 510 eV. (The cutoffs are smooth, and the program's warnings quote their upper ends, 10% higher.) Another method may prefer another site, spin or path than r²SCAN's. DD-PBE0 is PBE0 with 1/ε∞ of exact exchange, here 0.23. A full shell with a wide gap was tested for a magnetic state only in r²SCAN. There is no spin–orbit coupling, and no thermal or zero-point term. A cell's highest filled and lowest empty Kohn–Sham levels are given where they lie at the guest, shifted for its images, which can put them outside the gap.", "cells": "The film is modelled by 6 periodic cells, with no surface, which were chosen from 10 for a low energy and a wide gap. First a learned NEP potential quenched them from the melt at a median rate of about 0.5 K/ps under 0.3 GPa, and the learned PET-MAD-S 1.6 annealed those. r²SCAN, in an earlier build of our DFT code, then aged each by keeping whichever of over 100 local disturbances lowered it, and r²SCAN+rVV10 relaxed it to zero stress. This record uses 2 of them. ", "check_against_measurements": "We found no measured energy of solution or charge level to check these against. In As₂Se₃, cells with Cu, Ag or Au are stablest at −1 at mid-gap, while tracers of all three drift as about +1 in the real glass. In HSE06, +1 lies under 0.1 eV higher (4% of the gap or less). The guest's Bader charge is nearly the same at both, so the glass holds the two further electrons. Ten ions' bonds in silica, two silicate glasses and As₂Se₃ were a mean of 3.7% from those in X-ray absorption, and mostly too long, which missed our mark of 3%. The measured ions have compensating charges nearby, which these lack, and six are in a glass of another composition.", "known_errors": "Cells scatter by a median 0.14 eV, and in 10 trials another seed's first search moved the stablest energy by a mean of 0.15 eV (each about 6% of a typical one), and at worst by 0.65 eV. In cells four times as large, 9 energies at charge +1 moved by a mean of 0.02 eV (about 1%), 16 at +2 by 0.10 eV (2%), and 10 at higher charges by 0.25 eV (5%), and at worst by 0.53 eV. About a tenth of charged sites have a potential that is centred away from the guest, and can be further off. VASP's r²SCAN, at the same structures, differed from 21 energies of solution by a mean of 0.04 eV (1.5%). A search twice as hard found a site over 0.1 eV lower for 16 of 81 charges, and ended that much higher for 3. Real films have rarer and deeper sites, and other defects, than a few small cells do, and their density may differ.", "film_alone": {"atoms_in_a_cell": {"Ge": 34, "S": 68}, "density_g_per_cm3": 2.77, "r²SCAN_permittivity_at_Γ_as_a_median_of_three_cells": {"static": 6.29, "optical": 4.33}, "flaws_summed_over_these_cells": {"Ge with 2 bonds": 3, "Ge with 3 bonds": 2}}, "definitions": "An energy of solution is that of moving one atom from its own crystal (hcp Re, relaxed in each semilocal method on a dense mesh), or from the vacuum, to the lowest site found in a cell. Any electrons go to or from the middle of that method's gap. A real contact sets another Fermi level, and each eV higher adds the charge × 1 eV, so a negative energy needn't mean that the metal dissolves. A charge is the whole cell's, and needn't be the guest's oxidation state. Its images are corrected by Kumagai and Oba's scheme. Charges from 0 to +4 were tried. A learned potential relaxed over 100 starts in a cell, in its voids and its bonds, and at each charge r²SCAN relaxed the lowest few and some others. The guest replaces no atom, so a slow reaction with the film could end lower. A charge has values only if r²SCAN leaves no loose electron, hole or spin in the film in at least half of the cells, though the film's own bonds may take up or give a pair of electrons. A level under 0 or over the gap lies in a band. Two of the film's atoms count as bonded up to 0.33 Å over their covalent radii's sum, unless both are Si, Ge, B or P and they share two or more N, O or C neighbours. A bond is listed as broken or made only if their distance also changes by over 0.5 Å, and a metal's contacts with metals, Si or Ge aren't listed.", "stablest_charge_at_mid-gap": {"r²SCAN": "0", "r²SCAN+rVV10": "0", "PBEsol": "0", "HSE06": "0", "DD-PBE0": "0"}, "its_mean_energy_of_solution_eV": {"from_its_crystal": {"r²SCAN": 0.57, "r²SCAN+rVV10": 0.61, "PBEsol": 0.44}, "from_the_free_atom": {"r²SCAN": -6.93, "r²SCAN+rVV10": -7.35, "PBEsol": -8.35, "HSE06": -6.14, "DD-PBE0": -6.18}}, "references'_moments_μB": {"the_free_atom": 5.0}, "methods_agree_on": {"the_stablest_charge": true, "the_sign_from_its_crystal": true, "the_sign_from_the_free_atom": true}, "by_charge": {"0": {"mean_from_its_crystal_eV": {"r²SCAN": 0.57, "r²SCAN+rVV10": 0.61, "PBEsol": 0.44}, "mean_from_the_free_atom_eV": {"r²SCAN": -6.93, "r²SCAN+rVV10": -7.35, "PBEsol": -8.35, "HSE06": -6.14, "DD-PBE0": -6.18}, "r²SCAN_lowest_sites": {"cell 1": {"from_its_crystal_eV": 0.58, "film's_bonds_changed": {"broken": {"Ge–S": 2, "S–S": 1}, "made": {"Ge–S": 2}}, "neighbours_Å": "S 2.29, S 2.33, S 2.35, S 2.49, S 2.53, S 2.62", "guest's_Bader_charge_e": 1.29, "cell's_moment_μB": 3.0, "guest's_Hirshfeld_moment_μB": 1.69, "highest_filled_level": {"share_on_the_guest": 0.19}, "lowest_empty_level": {"share_on_the_guest": 0.28}, "atoms_within_3.6_Å_of_the_guest_xyz": "S 0.56 0.67 2.12; S 2.29 -0.19 -0.42; S -0.17 2.29 -0.50; S -0.06 -2.49 0.17; S 0.11 -0.38 -2.50; S -2.59 -0.26 0.26; Ge 2.18 2.06 -1.41; Ge -2.09 -2.35 1.07; Ge 2.90 0.98 1.57"}, "cell 2": {"from_its_crystal_eV": 0.56, "film's_bonds_changed": {"broken": {"Ge–S": 4}, "made": {"Ge–S": 1}}, "neighbours_Å": "S 2.25, S 2.26, S 2.26, S 2.50, Ge 2.54, Ge 2.61", "guest's_Bader_charge_e": 0.95, "cell's_moment_μB": 1.0, "guest's_Hirshfeld_moment_μB": 0.19, "atoms_within_3.6_Å_of_the_guest_xyz": "S 1.33 -1.81 0.21; S 0.60 1.99 0.89; S -2.03 -0.72 -0.67; S -0.81 -0.53 2.30; Ge 1.77 0.23 -1.81; Ge -0.82 1.28 -2.12; Ge 0.65 -2.36 2.30; Ge -2.83 -1.23 1.36"}}}, "+1": {"mean_from_its_crystal_eV": {"r²SCAN": 1.07, "r²SCAN+rVV10": 1.1, "PBEsol": 0.82}, "mean_from_the_free_atom_eV": {"r²SCAN": -6.44, "r²SCAN+rVV10": -6.86, "PBEsol": -7.96, "HSE06": -5.64, "DD-PBE0": -5.69}, "r²SCAN_lowest_sites": {"cell 1": {"from_its_crystal_eV": 1.11, "charge_correction_in_that_eV": 0.23, "film's_bonds_changed": {"broken": {"Ge–S": 2, "S–S": 1}, "made": {"Ge–S": 2}}, "neighbours_Å": "S 2.26, S 2.31, S 2.39, S 2.47, S 2.54, S 2.59", "guest's_Bader_charge_e": 1.32, "cell's_moment_μB": 2.0, "guest's_Hirshfeld_moment_μB": 1.44, "highest_filled_level": {"share_on_the_guest": 0.26}, "lowest_empty_level": {"share_on_the_guest": 0.2}, "atoms_within_3.6_Å_of_the_guest_xyz": "S 0.47 0.44 2.17; S 2.25 -0.25 -0.48; S -0.06 2.35 -0.42; S -0.12 -2.46 0.10; S 0.05 -0.26 -2.52; S -2.58 -0.19 0.20; Ge 2.69 0.84 1.50; Ge -2.14 -2.30 1.04; Ge 2.28 2.07 -1.33"}, "cell 2": {"from_its_crystal_eV": 1.03, "charge_correction_in_that_eV": 0.24, "film's_bonds_changed": {"broken": {"Ge–S": 3}, "made": {"Ge–S": 3}}, "neighbours_Å": "S 2.25, S 2.26, S 2.27, Ge 2.48, S 2.50, Ge 2.61", "guest's_Bader_charge_e": 0.96, "cell's_moment_μB": 0, "atoms_within_3.6_Å_of_the_guest_xyz": "S 1.30 -1.82 0.23; S 0.61 1.99 0.87; S -2.04 -0.71 -0.70; Ge 1.84 0.26 -1.64; S -0.88 -0.50 2.29; Ge -0.82 1.20 -2.17; Ge 0.56 -2.35 2.32; Ge -2.90 -1.17 1.34"}}}, "+2": {"mean_from_its_crystal_eV": {"r²SCAN": 2.07, "r²SCAN+rVV10": 2.09, "PBEsol": 1.68}, "mean_from_the_free_atom_eV": {"r²SCAN": -5.43, "r²SCAN+rVV10": -5.87, "PBEsol": -7.1, "HSE06": -4.57, "DD-PBE0": -4.6}, "r²SCAN_lowest_sites": {"cell 1": {"from_its_crystal_eV": 2.35, "charge_correction_in_that_eV": 0.8, "film's_bonds_changed": {"broken": {"Ge–S": 2, "S–S": 1}, "made": {"Ge–S": 2}}, "neighbours_Å": "S 2.26, S 2.31, S 2.42, S 2.42, S 2.45, S 2.62", "guest's_Bader_charge_e": 1.32, "cell's_moment_μB": 1.0, "guest's_Hirshfeld_moment_μB": 1.04, "atoms_within_3.6_Å_of_the_guest_xyz": "S 0.40 0.56 2.16; S 2.26 -0.25 -0.39; S -0.04 2.37 -0.46; S -0.17 -2.41 0.18; S 0.05 -0.37 -2.43; S -2.60 -0.12 0.21; Ge 2.65 0.90 1.57; Ge -2.23 -2.20 1.12; Ge 2.32 2.06 -1.28; Ge -0.70 -2.71 -2.18"}, "cell 2": {"from_its_crystal_eV": 1.79, "charge_correction_in_that_eV": 0.67, "film's_bonds_changed": {"broken": {"Ge–S": 3}, "made": {"Ge–S": 3}}, "neighbours_Å": "S 2.25, S 2.26, S 2.27, Ge 2.49, S 2.50, Ge 2.61", "guest's_Bader_charge_e": 0.97, "cell's_moment_μB": 1.0, "atoms_within_3.6_Å_of_the_guest_xyz": "S 1.33 -1.80 0.28; S 0.59 2.00 0.86; S -2.03 -0.73 -0.71; Ge 1.85 0.25 -1.65; S -0.92 -0.48 2.28; Ge -0.81 1.19 -2.18; Ge 0.53 -2.33 2.34; Ge -2.92 -1.17 1.31"}}}, "+3": {"mean_from_its_crystal_eV": {"r²SCAN": 3.53, "r²SCAN+rVV10": 3.58, "PBEsol": 3.14}, "mean_from_the_free_atom_eV": {"r²SCAN": -3.97, "r²SCAN+rVV10": -4.38, "PBEsol": -5.65, "HSE06": -3.33, "DD-PBE0": -3.37}, "r²SCAN_lowest_sites": {"cell 1": {"from_its_crystal_eV": 3.76, "charge_correction_in_that_eV": 1.61, "film's_bonds_changed": {"broken": {"Ge–S": 4, "S–S": 1}, "made": {"Ge–S": 4}}, "neighbours_Å": "S 2.22, S 2.23, S 2.28, S 2.35, S 2.61", "guest's_Bader_charge_e": 1.38, "cell's_moment_μB": 2.0, "guest's_Hirshfeld_moment_μB": 1.22, "highest_filled_level": {"share_on_the_guest": 0.26}, "lowest_empty_level": {"share_on_the_guest": 0.49}, "atoms_within_3.6_Å_of_the_guest_xyz": "S -1.50 -0.61 -1.51; S 1.80 1.14 -0.64; S -0.56 -0.72 2.09; S 1.17 -2.03 -0.08; S -1.40 2.13 0.58; Ge -1.21 -2.81 -0.68; Ge 3.14 -0.74 -0.21; Ge -1.42 1.23 2.68"}, "cell 2": {"from_its_crystal_eV": 3.3, "charge_correction_in_that_eV": 1.21, "film's_bonds_changed": {"broken": {"Ge–S": 2}, "made": {"Ge–S": 3}}, "neighbours_Å": "S 2.33, S 2.38, S 2.42, S 2.50, S 2.50, S 2.58, Ge 2.79", "guest's_Bader_charge_e": 1.2, "cell's_moment_μB": 2.0, "guest's_Hirshfeld_moment_μB": 1.35, "highest_filled_level": {"share_on_the_guest": 0.37}, "lowest_empty_level": {"share_on_the_guest": 0.46}, "atoms_within_3.6_Å_of_the_guest_xyz": "S 0.33 -1.24 -1.95; S 2.30 0.56 -0.20; S 0.63 -1.82 1.46; S -0.67 2.04 -1.28; S -2.41 -0.68 0.03; S -0.41 1.58 2.00; Ge 1.76 0.23 2.15; Ge -2.79 1.14 -1.30; Ge -0.19 3.30 0.61; Ge 2.48 -0.64 -2.18"}}}, "+4": {"mean_from_its_crystal_eV": {"r²SCAN": 5.07, "r²SCAN+rVV10": 5.1, "PBEsol": 4.63}, "mean_from_the_free_atom_eV": {"r²SCAN": -2.44, "r²SCAN+rVV10": -2.86, "PBEsol": -4.15, "HSE06": -1.62, "DD-PBE0": -1.65}, "r²SCAN_lowest_sites": {"cell 1": {"from_its_crystal_eV": 5.21, "charge_correction_in_that_eV": 2.48, "film's_bonds_changed": {"broken": {"S–S": 2}, "made": {"Ge–S": 1}}, "neighbours_Å": "S 2.05, S 2.26, S 2.28, S 2.50, S 2.60", "guest's_Bader_charge_e": 1.33, "cell's_moment_μB": 1.0, "guest's_Hirshfeld_moment_μB": 0.61, "highest_filled_level": {"share_on_the_guest": 0.3}, "lowest_empty_level": {"share_on_the_guest": 0.43}, "atoms_within_3.6_Å_of_the_guest_xyz": "S -1.74 0.71 0.84; S 0.58 1.72 -1.35; S -0.73 -1.56 -1.50; S 1.66 0.77 1.71; S 0.82 -2.22 1.07; Ge 2.87 -1.15 1.18; S 3.09 -1.21 -1.00; Ge 0.46 -0.05 3.55"}, "cell 2": {"from_its_crystal_eV": 4.93, "charge_correction_in_that_eV": 2.39, "film's_bonds_changed": {"broken": {"Ge–S": 2}, "made": {"Ge–S": 3}}, "neighbours_Å": "S 2.38, S 2.41, S 2.43, S 2.45, S 2.48, S 2.49, Ge 3.04", "guest's_Bader_charge_e": 1.38, "cell's_moment_μB": 3.0, "guest's_Hirshfeld_moment_μB": 1.9, "lowest_empty_level": {"share_on_the_guest": 0.41}, "atoms_within_3.6_Å_of_the_guest_xyz": "S 0.46 -1.33 -1.91; S 0.70 -1.77 1.48; S 2.33 0.69 -0.15; S -2.37 -0.60 0.08; S -0.11 1.51 1.97; S -0.66 2.05 -1.25; Ge 2.04 0.17 2.24; Ge -2.82 1.21 -1.26; Ge 2.54 -0.57 -2.08; Ge -0.09 3.33 0.60"}}}}, "doubts": ["Some of these results are doubtful; see the notes after them."], "notes_on_the_results": {"doubts": ["No lower charge than the stablest was tried.", "At charge 0 in cell 1, the guest binds to or undoes a flaw of the cell's own (Ge with 2 bonds), which may hold some of the charge, and may be rarer in a real film.", "At charge 0 in cell 2, the guest binds to or undoes a flaw of the cell's own (Ge with 3 bonds), which may hold some of the charge, and may be rarer in a real film.", "At charge +1 in cell 1, the guest binds to or undoes a flaw of the cell's own (Ge with 2 bonds), which may hold some of the charge, and may be rarer in a real film.", "At charge +1 in cell 2, the guest binds to or undoes a flaw of the cell's own (Ge with 3 bonds), which may hold some of the charge, and may be rarer in a real film.", "At charge +2 in cell 1, the guest binds to or undoes a flaw of the cell's own (Ge with 2 bonds), which may hold some of the charge, and may be rarer in a real film.", "At charge +2 in cell 2, in r²SCAN and PBEsol, a hole lies in the film, or in a new bond between its anions.", "At charge +2 in cell 2, in r²SCAN+rVV10, HSE06 and DD-PBE0, much of the spin lies in the film, away from the guest.", "At charge +2 in cell 2, the guest binds to or undoes a flaw of the cell's own (Ge with 3 bonds), which may hold some of the charge, and may be rarer in a real film.", "At charge +3 in cell 1, the guest binds to or undoes a flaw of the cell's own (Ge with 2 bonds), which may hold some of the charge, and may be rarer in a real film.", "At charge +3 in cell 2, the guest binds to or undoes a flaw of the cell's own (Ge with 3 bonds), which may hold some of the charge, and may be rarer in a real film.", "At charge +4 in cell 1, the guest binds to or undoes a flaw of the cell's own (Ge with 2 bonds), which may hold some of the charge, and may be rarer in a real film.", "At charge +4 in cell 2, the guest binds to or undoes a flaw of the cell's own (Ge with 3 bonds), which may hold some of the charge, and may be rarer in a real film.", "At charge +4, the cells' sites rank quite differently in HSE06 and DD-PBE0 than in r²SCAN, so the mean there is probably too high, and its levels unsure."]}, "run_times": ["the guest's starting places, by geometry alone, 2 runs: 10 s each on 4 vCPUs (AMD EPYC 9755).", "relaxations with a learned potential, and not DFT, 20 runs (103 atoms): 5 to 29 s each on one shared H100.", "relaxations at each charge, in r²SCAN at the searches' cutoff, in our DFT code, 2 runs (103 atoms): 387 to 432 s each on one H100.", "single points in r²SCAN, then r²SCAN+rVV10, then PBEsol, with the search for lower states, in our DFT code, 12 runs (102 to 103 atoms): 80 to 703 s each on 8 vCPUs (AMD EPYC, AMD EPYC 9755).", "single points in HSE06, then DD-PBE0, with the search for lower states, in our DFT code, 2 runs (102 atoms): 15 to 22 s each on one H200.", "relaxations at each charge, in r²SCAN at the searches' cutoff, in our DFT code (103 atoms): 4,690 s on 4 vCPUs (AMD EPYC 9755).", "relaxations of the film with the guest taken out, in r²SCAN at the searches' cutoff, in our DFT code, 2 runs (102 atoms): 1,070 to 1,891 s each on 4 vCPUs (AMD EPYC 9755).", "single points in r²SCAN, with the search for lower states, in our DFT code, 2 runs (102 atoms): 446 to 601 s each on 8 vCPUs (AMD EPYC 9755).", "single points in HSE06, then DD-PBE0, with the search for lower states, in our DFT code, 10 runs (103 atoms): 33 to 46 s each on one H100.", "the free atom in r²SCAN, in our DFT code (1 atoms): 25 s on 8 vCPUs (AMD EPYC).", "the free atom in r²SCAN+rVV10, in our DFT code (1 atoms): 38 s on 8 vCPUs (AMD EPYC).", "the free atom in PBEsol, in our DFT code (1 atoms): 18 s on 8 vCPUs (AMD EPYC).", "the free atom in HSE06, in our DFT code (1 atoms): 29 s on 8 vCPUs (AMD EPYC).", "the free atom in DD-PBE0, in our DFT code (1 atoms): 44 s on 8 vCPUs (AMD EPYC 9755).", "the guest's own crystal, relaxed in r²SCAN, in our DFT code (2 atoms): 18 s on 8 vCPUs (AMD EPYC).", "the guest's own crystal, relaxed in r²SCAN+rVV10, in our DFT code (2 atoms): 19 s on 8 vCPUs (AMD EPYC).", "the guest's own crystal, relaxed in PBEsol, in our DFT code (2 atoms): 13 s on 8 vCPUs (AMD EPYC)."]}